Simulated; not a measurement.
{"formula": "Sr2Pd3AuSb4", "space_group": "P-4m2", "property": "Bader charges", "method": {"name": "r²SCAN, with Bader's analysis of the density", "program": "our DFT code", "known_error": "In our tests on over 100 crystals, our DFT code's and VASP's mean charges of an element differed by 0.01 e in the median, and by about 0.3 e at most, in perchlorates, where our DFT code's match a calculation with all the electrons."}, "notes": ["Sites are numbered by element in the order of the structure's list, and are given only where an element's atoms differ by 0.05 e or more.", "A Bader charge is not an oxidation state: in a salt it's usually smaller, and in an alloy it also counts how the atoms share the space.", "Our own script averages the atoms' charges, and gives any maximum of the density on a bond between two like atoms of a non-metal or metalloid to those atoms.", "Electrons between the atoms, as in an electride, count as an atom's unless the density has a maximum there.", "The values leave out spin–orbit coupling."], "values": {"mean_charges_e": {"Sr": 1.45, "Pd": -0.67, "Au": -0.71, "Sb": -0.05}, "charges_of_unlike_sites_e": {"Pd1": -0.51, "Pd2": -0.74, "Sb1": 0.0, "Sb2": 0.01, "Sb3": -0.1}, "mean_basin_volumes_Å3": {"Sr": 19.8, "Pd": 22.8, "Au": 25.3, "Sb": 26.6}}, "structure": {"cell": {"a": 4.698, "c": 10.849}, "sites": [["Sr", "2g", 0, 0.5, 0.2432], ["Pd", "1a", 0, 0, 0], ["Pd", "2g", 0, 0.5, 0.6239], ["Au", "1b", 0.5, 0.5, 0], ["Sb", "1c", 0.5, 0.5, 0.5], ["Sb", "1d", 0, 0, 0.5], ["Sb", "2g", 0, 0.5, 0.8665]], "relaxed_in": "r²SCAN", "starting_structure": "a calculated one from the Alexandria database"}, "ground_state": {"method": "r²SCAN", "program": "our DFT code", "energy_above_hull_meV_per_atom": 31, "magnetic_order": "none"}, "run_times": {"this_property": ["Our DFT code, r²SCAN single point with Bader charges (10 atoms, 384 k-points): 55 s on 4 vCPUs (AMD EPYC)."]}}